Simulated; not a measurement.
{"formula": "Sc2PdGa3", "space_group": "Fmmm", "property": "orbital make-up of the electronic states", "method": {"name": "r²SCAN, with Löwdin's projections of the states", "program": "our DFT code", "known_error": "In our tests on 61 crystals, our DFT code and VASP agreed within 0.05 eV on a centre and 1 point on a share nine times in ten, but another choice of orbitals often changes a share by 10 to 60% of itself, and typically moves a centre by 0.1 eV, or by 0.3 for an early metal's d and 0.7 for a metal's p."}, "notes": ["Our DFT code projects the states on free atoms' orbitals, made orthogonal by Löwdin's method, and our own script averages over energy, so counts and shares are approximate.", "A shell's centre is the mean energy of the middle 80% of its filled states, over all its element's atoms, and its marks are the means around their 10% and 90% points. Its count includes its share of the bonds, so a formally empty shell has one too.", "Energies are from the Fermi level, and states are counted down to −12 eV, or −17 for Sc 3d, Ga 4s and Ga 4p. A shell may have gaps between its marks, so its centre is a mean and needn't be a level. Weight in a distant band can pull a mark far out, and the centre too.", "Densities of states are of both spins, and are converged to about 5%, except beside narrow peaks and in dips. Those at the Fermi level are averaged over about 0.1 eV, so beside a steep edge they take in its tail.", "The rest of the states lies in shells that aren't named, such as most elements' outer s, or in no orbital, as between the atoms. Most metals' empty p shells aren't projected on, so their neighbours' counts and shares take in part of that weight.", "The d shell of Sc is wide enough to take in part of the neighbours' states, so its weight in the filled states and at the Fermi level can be too high."], "caution": "The crystal's structure or ground state is in some doubt; see the notes after the results.", "structure": {"cell": {"a": 6.467, "b": 8.637, "c": 15.023}, "sites": [["Sc", "8f", 0.25, 0.25, 0.25], ["Sc", "8g", 0.2465, 0, 0], ["Pd", "8i", 0, 0, 0.1683], ["Ga", "8i", 0, 0, 0.3341], ["Ga", "16m", 0, 0.2481, 0.0833]], "relaxed_in": "r²SCAN", "starting_structure": "a calculated one from the Alexandria database"}, "values": {"filled_shells": {"Sc 3d": {"electrons_per_atom": 1.8, "centre_eV": -2.09, "lower_mark_eV": -6.0, "upper_mark_eV": -0.2}, "Pd 4d": {"electrons_per_atom": 9.2, "centre_eV": -3.64, "lower_mark_eV": -4.7, "upper_mark_eV": -2.3}, "Ga 4s": {"electrons_per_atom": 1.1, "centre_eV": -7.01, "lower_mark_eV": -9.5, "upper_mark_eV": -2.6}, "Ga 4p": {"electrons_per_atom": 2.4, "centre_eV": -3.16, "lower_mark_eV": -7.3, "upper_mark_eV": -0.8}}, "states_at_the_fermi_level_per_eV_per_atom": 0.57, "mean_states_per_eV_per_atom_in_ranges_from_the_fermi_level": {"−1.5 to 0 eV": 0.47, "−0.3 to 0 eV": 0.46, "0 to 0.3 eV": 0.57, "0 to 1.5 eV": 0.51}, "shares_at_the_fermi_level_percent": {"Sc 3d": 58, "Ga 4p": 27, "Pd 4d": 8, "Ga 4s": 1, "the rest": 6}, "states_at_the_fermi_level_per_eV_per_atom_of_its_element": {"Sc 3d": 0.99, "Pd 4d": 0.27, "Ga 4s": 0.017, "Ga 4p": 0.3}}, "ground_state": {"method": "r²SCAN", "program": "our DFT code", "energy_above_hull_meV_per_atom": 47, "magnetic_order": "none", "kind_of_order_is_decided_in_this_method": false}, "notes_on_the_results": {"notes": ["Within 1.5 eV of the Fermi level the density of states, per eV and atom and averaged over about 0.1 eV, is highest (0.68) at the upper end of that range. Within 1.5 eV of the Fermi level it is lowest (0.32) at −0.65 eV.", "The remaining notes are on the crystal's structure and ground state.", "The magnetic order is undecided, since the lowest states are too close to rank with confidence."]}, "run_times": {"this_property": ["Our DFT code, r²SCAN single point with density of states (12 atoms, 7×7×7 k-mesh, 14×14×14 k-mesh for the density of states): 42 s on 16 vCPUs (AMD EPYC)."]}}